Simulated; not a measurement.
{"formula": "Ni3Sn2As2", "space_group": "R-3m", "property": "relaxed structure and formation energy", "method": {"name": "r²SCAN", "program": "dft", "known_error": "On compounds other than oxides and halides in our tests, it missed measured formation enthalpies by 0.06 eV per atom and volumes by 1.6% on average. Its competing phases and elements may have used any of our builds. Put on one zero, their energies agreed within 0.13 meV per atom in nine of ten, but about one magnetic run in fifty ended in another state."}, "notes": ["A learned potential took the relaxation's first steps, and DFT finished it. No distortion of lower symmetry was looked for, except any that an order of spins or orbitals brings, so the crystal may be unstable against one.", "The values with spin–orbit coupling rest on a further run, with no atom moved. All the others leave it out.", "The hull is built from a list of measured and predicted phases of these elements, in the same method. Most of those were relaxed by a learned potential and then loosely by DFT, which in a few left the potential's cell as it was.", "In our tests the cohesive energies of 22 transition metals missed by 0.4 eV per atom on average, and a compound carries its elements' errors in proportion.", "The states at the Fermi level are averaged over about 0.1 eV.", "A label such as Sn1 counts that element's sites, in the structure's order.", "Our list of phases has no other structure of this formula, so none was compared.", "r²SCAN puts grey tin, the reference for Sn, about 0.1 eV per atom too far below white tin, the metal (against the real difference in Mehl et al., arXiv:2010.07168). So a metal's formation energy can be about 0.1 eV too high for each Sn atom, as our fit to measured intermetallics also finds, with a wide scatter. That changes its energy above the hull only where elemental Sn is a competing phase."], "values": {"formation_energy_eV_per_atom": -0.144, "energy_above_hull_meV_per_atom": 117, "cohesive_energy_eV_per_atom": 3.89, "band_gap_eV": 0.0, "states_at_fermi_level_per_eV_per_atom": 0.63, "unenhanced_sommerfeld_coefficient_mJ_per_K2_per_mol_of_atoms": 1.47, "density_g_per_cm3": 8.15, "volume_Å3_per_atom": 16.4, "magnetic_order": "none", "formation_energy_with_spin_orbit_eV_per_atom": -0.141, "band_gap_with_spin_orbit_eV": 0.0, "states_at_fermi_level_with_spin_orbit_per_eV_per_atom": 0.63, "dimensions_of_bonding": 3, "is_polar": false, "nearest_neighbours_Å": {"Ni–As": 2.32, "Ni–Sn": 2.65}, "neighbours": {"Ni": "2 As at 2.32 Å (180° apart), 4 Ni at 2.65 Å and 4 Sn (2 at 2.65 and 2 at 2.81 Å)", "Sn1": "6 Ni at 2.81 Å and 6 As at 3.12 Å", "Sn2": "6 Ni at 2.65 Å and 2 As at 2.97 Å [6 more As at 3.52 Å]", "As": "3 Ni at 2.32 Å and 4 Sn (1 at 2.97 and 3 at 3.12 Å)"}, "shortest_distances_of_other_pairs_Å": {"Sn–Sn": 3.86}, "lowest_mixture_of_other_formulas": [{"formula": "Ni2SnAs", "space_group": "Pmmn", "share_of_atoms": 0.571, "formation_energy_eV_per_atom": -0.284, "structure_is_by_analogy": true}, {"formula": "NiSnAs", "space_group": "P2_1/c", "share_of_atoms": 0.429, "formation_energy_eV_per_atom": -0.229, "structure_is_from": "Alexandria"}], "energy_above_that_mixture_meV_per_atom": 117}, "structure": {"cell": {"a": 5.302, "c": 14.141}, "sites": [["Ni", "9d", 0.5, 0, 0.5], ["Sn", "3a", 0, 0, 0], ["Sn", "3b", 0, 0, 0.5], ["As", "6c", 0, 0, 0.2899]], "relaxed_in": "r²SCAN", "before_relaxation": {"source": "a calculated one from the Alexandria database", "space_group": "R-3m", "cell": {"a": 5.359, "c": 14.231}, "sites": [["Ni", "9d", 0.5, 0, 0.5], ["Sn", "3a", 0, 0, 0], ["Sn", "3b", 0, 0, 0.5], ["As", "6c", 0, 0, 0.2914]]}}, "notes_on_the_results": {"notes": ["Through its 6 As, Sn1 shares edges with 6 Sn, and corners with 6 Sn (Sn–As–Sn 79°). Through its 2 As, Sn2 shares corners with 6 Sn (Sn–As–Sn 79°). That count leaves out Ni.", "The formation energy is relative to ferromagnetic fcc Ni, grey Sn and black As (not its usual form).", "No lower state came from starting with parallel or opposed spins."]}, "run_times": {"relaxation_and_ground_state": ["The learned potential PET-OMat, first guess at the structure, which DFT may not use (7 atoms): 8 s on 4 vCPUs (Intel Xeon).", "r²SCAN single point, 9 runs: from 12 s (7 atoms, 400 k-points, light settings) to 36 s (7 atoms, 320 k-points, spin-polarised, light settings) on 4 vCPUs (Intel Xeon), summing to 3.1 min.", "r²SCAN single point, 3 runs (14 atoms, spin-polarised, light settings): from 7 s (200 k-points) to 24 s (160 k-points) on 16 vCPUs, summing to 50 s.", "r²SCAN relaxation (7 atoms, 7×7×7 k-mesh, 5 steps): 16 s on 4 vCPUs (Intel Xeon).", "r²SCAN relaxation (7 atoms, 800 k-points, 5 steps): 10 s on 16 vCPUs (Intel Xeon).", "r²SCAN single point with band energies (7 atoms, 432 k-points, bands at 209 k-points): 35 s on 4 vCPUs (Intel Xeon).", "r²SCAN single point with density of states (7 atoms, 196 k-points, 1,568-point k-mesh for the density of states): 26 s on 4 vCPUs (Intel Xeon).", "r²SCAN+SOC single point with density of states (7 atoms, 196 k-points, 1,568-point k-mesh for the density of states): 27 s on 16 vCPUs (Intel Xeon).", "Together these used 41 vCPU-minutes."]}}